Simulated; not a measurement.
{"property": "adsorption energy", "adsorbate": "B(OEt)3", "adsorbate_name": "triethoxyborane", "adsorbate_formula": "C6H15BO3", "surface": "α-cristobalite SiO₂(101) with 4.9 single silanols per nm²", "series": ["Adsorption of compounds of B on α-cristobalite SiO₂(101) with 4.9 single silanols per nm², changing the ligands", "Adsorption of the compounds M(OEt)3 on α-cristobalite SiO₂(101) with 4.9 single silanols per nm², changing the central atom M", "Adsorption of B(OEt)3 on the metals, nitrides and oxides that meet in selective deposition, changing the surface"], "definition": "The energy of the slab with one adsorbate, less those of the relaxed clean slab and the free adsorbate, so that a negative one means binding. It has no zero-point, thermal or spin–orbit term.", "method": "Plane-wave PAW DFT, with a dipole correction and Gaussian smearing of 0.01 eV, extrapolated to none. r²SCAN+rVV10 relaxed the slabs at a cutoff of 570 eV with the Γ point. rev-vdW-DF2, RPBE-D3, HSE06-D3 and ωB97M-V are self-consistent single points on those structures, at 510 eV (570 for ωB97M-V). D3 is the dftd3 library's, with zero damping for RPBE and Becke–Johnson damping for HSE06. The free adsorbate is in a box, at Γ, relaxed from a conformer that the learned potential OrbMol chose. The DFT code's cutoffs are the middle of a smooth edge, and its single points have its search for lower electronic states. The slab's runs have no spin, and that with the adsorbate was tested for a magnetic state.", "slab": "The slab was cut from the bulk crystal, with two sheets of tetrahedra. Its lowest layers are held at the bulk's places, and their cut bonds are capped with H. Its top was annealed with the learned potential PET-MAD-S 1.6, and r²SCAN+rVV10 then chose among several forms. Its cell has 64 O, 32 Si and 16 H, and one adsorbate on one side, which is 0.61 per nm².", "search": "The learned potential PET-MAD with D3 and another learned potential proposed poses from 240 starts and 48 further moves. DFT took a few steps in 10 trials, and went on to relax 3. The search was for the whole molecule, and didn't look for its reactions, whose products may lie much lower. Starts were put in contact, so a barrier may lie between the gas and a structure here.", "known_errors": "Against 14 measured energies of small molecules on hydroxylated silica, r²SCAN+rVV10 failed our check. It missed them by 0.51 eV on average (95% of their mean), mostly binding too strongly, and changes between like cases by 0.30 eV (326%). The other methods' errors in the energies were 83% in rev-vdW-DF2, 78% in RPBE-D3, 101% in HSE06-D3 and 93% in ωB97M-V. All but one of those cases set a powder against the best site of a small patch of glass, which has deep hollows and strained Si. They leave out additions across a Si–O bond, by a rule made after the first results. On quartz, the one crystal, r²SCAN+rVV10's error was 5%. None of those adsorbates had B. In 76 adsorptions of molecules on silicon and, less often, its oxide and nitride, mostly weak ones, the mean differences from our values corrected to CCSD(T) were 8% (0.05 eV) for r²SCAN+rVV10, 10% for rev-vdW-DF2, 12% for ωB97M-V, 15% for RPBE-D3 and 17% for HSE06-D3. In 70 random cases, two searches that were at least as thorough as this one differed by over 0.05 eV in five (by up to 1.2 eV, or about 50%), and in a sixth only one of them found a minimum with the molecule whole. So a lower structure is missed in a few per cent or more. In 25 cases, 1.3 to 2 times the area moved the energy by 0.02 eV on average (1%), and 0.19 at most. In 27 cases on nine crystalline faces, a slab half as thick again moved it by 0.01 eV on average (1%) and 0.08 at most, but on rutile TiO₂(110) the thickness moved it by up to 0.3 eV (12%).", "adsorption_energy_eV": {"r²SCAN+rVV10": -1.05, "rev-vdW-DF2": -0.93, "RPBE-D3": -0.88, "HSE06-D3": -1.03, "ωB97M-V": -1.03}, "agreement": "The 5 functionals agree on the sign. They span 0.17 eV, or 16% of r²SCAN+rVV10's value.", "log10_of_the_desorption_rate_per_s": {"about": "Only an estimate, which takes the binding energy for the barrier. Its prefactor of 1e16 per second is assumed, and could be off by two or three powers of ten. Each 0.1 eV of error in the energy is about another, and r²SCAN+rVV10 mostly binds too strongly, so the true rate is probably higher, and may lie outside the range. A reaction may come first.", "150 °C": {"r²SCAN+rVV10": 3, "range_over_the_functionals": [3, 6]}, "300 °C": {"r²SCAN+rVV10": 7, "range_over_the_functionals": [7, 8]}}, "in_r²SCAN+rVV10": {"geometry": {"about": "A bond here is a distance within 0.4 Å of the sum of two covalent radii, or 0.3 Å with H.", "binding": "No atom of it is within bonding distance of the surface. It accepts 3 hydrogen bonds.", "hydrogen_bonds_ang": [{"surface O–H···O": 1.73}, {"surface O–H···O": 1.73}, {"surface O–H···O": 2.23}], "height_of_its_lowest_C_over_the_outermost_O_ang": 1.52, "its_most_changed_bonds_free_and_adsorbed_ang": {"C–O": [[1.43, 1.451], [1.43, 1.447], [1.43, 1.44]]}, "largest_move_in_the_slab_but_for_H_ang": {"O": 0.41}, "shortest_distance_to_its_periodic_images_ang": 5.21}, "parts_of_the_energy_eV": {"straining_the_slab": 0.23, "straining_the_adsorbate": 0.08, "between_its_periodic_images_without_the_slab": 0.0, "joining_the_two_in_those_shapes": -1.36}, "rVV10's_term_within_the_whole_eV": -0.41, "bader_charges_e": {"net_on_the_adsorbate's_atoms": 0.07, "at_its_closest_bonds_before_and_after": {"surface H (which had bonds to 1 O)": [0.62, 0.65], "adsorbate O (which had bonds to 1 C and 1 B)": [-1.4, -1.39]}}, "dipole_of_the_free_adsorbate_debye": 0.1, "shift_of_the_vacuum_level_on_adsorption_eV": -0.7, "other_relaxed_structures": [{"binding": "No atom of it is within bonding distance of the surface. It accepts 2 hydrogen bonds.", "energy_from_the_same_zero_eV": -1.01}], "structure": {"about": "In Å, from the slab's nearest atom, with z along the outward normal.", "cell_ang": [[12.857, 0.0, 0.0], [-2.052, 12.692, 0.0], [0.0, 0.0, 32.0]], "adsorbate": ["B -2.09 0.80 1.44", "C 0.22 -1.95 2.17", "C -1.11 -1.44 1.67", "O -0.99 -0.02 1.41", "H 0.49 -1.49 3.12", "H 0.17 -3.03 2.30", "H 1.02 -1.74 1.45", "H -1.90 -1.60 2.41", "H -1.40 -1.93 0.74", "C -5.60 0.53 1.10", "C -4.48 1.07 1.95", "O -3.30 0.28 1.77", "H -5.79 -0.53 1.33", "H -6.52 1.08 1.28", "H -5.37 0.62 0.04", "H -4.27 2.12 1.71", "H -4.74 1.01 3.01", "C -0.65 4.16 1.25", "C -0.64 2.71 0.84", "O -1.94 2.13 1.15", "H -1.45 4.71 0.75", "H 0.30 4.62 0.96", "H -0.78 4.27 2.33", "H 0.13 2.15 1.36", "H -0.48 2.62 -0.24"], "nearest_atoms_of_the_slab": ["H 0.00 0.00 0.00", "H -3.01 2.81 -0.03", "H -3.50 -0.68 -0.24", "O -0.71 1.47 -2.43", "H -5.75 2.95 -0.77", "H 0.56 -2.53 -0.92", "O 0.51 -0.29 -0.79", "O -3.63 3.26 -0.63", "O -3.07 -0.31 -1.03", "O -6.08 0.83 -2.62", "O -1.90 4.83 -2.00", "O -6.67 2.93 -1.07", "Si 0.63 0.61 -2.12", "O 0.63 -3.49 -1.01", "O 2.30 5.98 -0.96", "O 1.87 1.66 -2.02", "Si -6.92 2.21 -2.52", "Si -3.18 3.85 -2.07", "Si -6.24 -0.73 -3.00", "O -2.43 -2.41 -2.55", "O -7.29 -1.46 -2.01", "O -4.79 -1.41 -2.82", "O 0.61 4.99 -2.73", "H 3.19 6.18 -0.65", "Si -3.26 -1.02 -2.48", "H 3.48 -3.74 -0.42", "Si -1.90 1.47 -3.54", "O -2.91 2.67 -3.16"]}}, "orbital_levels_from_the_vacuum_eV": {"about": "A thin slab's edges differ from a thick crystal's, and may be those of either face. An empty level within 1.2 eV of the vacuum is left out.", "r²SCAN+rVV10": {"clean_slab_over_the_whole_zone": {"highest_filled": -8.31, "lowest_empty": -1.59}, "free_adsorbate": {"highest_filled": -6.77}, "with_the_adsorbate_on_the_mesh": {"highest_filled": -7.34, "shares_of_those_on_the_adsorbate": [0.94]}}, "HSE06": {"clean_slab_over_the_whole_zone": {"highest_filled": -9.17, "lowest_empty": -1.4}, "free_adsorbate": {"highest_filled": -7.62}, "with_the_adsorbate_on_the_mesh": {"highest_filled": -8.16, "shares_of_those_on_the_adsorbate": [0.95]}}}, "runs_below": "They are those on the slab with its adsorbate, and any that ran out of memory. The references' had like inputs, and are left out with their warnings. The first steps were stopped after six on purpose, which the DFT code can call a failure.", "run_times": ["run in the DFT code that needed more memory, 3 runs: 43 to 138 s each on 8 vCPUs (AMD EPYC, Intel Xeon).", "relaxations with a learned potential, and not DFT (137 atoms): 26 s on one shared H100.", "search for poses with the learned potential PET-MAD-S 1.6.0 and D3 (137 atoms): 2,156 s on 16 vCPUs (AMD EPYC).", "r²SCAN+rVV10 first steps from several poses in the DFT code, 3 runs (137 atoms): 392 to 674 s each on 8 vCPUs (Intel Xeon).", "r²SCAN+rVV10 relaxation, 3 runs (137 atoms): 55 to 423 s each on 8 vCPUs (AMD EPYC).", "r²SCAN+rVV10 single point, 2 runs (137 atoms): 79 to 147 s each on 16 vCPUs (AMD EPYC).", "rev-vdW-DF2 and RPBE single points (137 atoms): 63 s on 8 vCPUs (Intel Xeon).", "HSE06 single point (137 atoms): 23 s on one H200.", "ωB97M-V single point (137 atoms): 23 s on one H200."]}